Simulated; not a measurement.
{"property": "core-level binding energies and their shifts (XPS)", "surface": "α-cristobalite SiO₂(101) with 4.9 single silanols per nm²", "species": "What this step leaves on the surface.", "step": "Co-reactant's ligand exchange, on α-cristobalite SiO₂(101) with 4.9 single silanols per nm²: first HfCl₄ binds at O–H and loses Cl as HCl; and in this step tBuOH replaces the grafted group's Cl with OtBu, releasing HCl", "equation": "O–HfCl₃* + tBuOH → O–HfCl₂(OtBu)* + HCl", "notation": "A star marks what is bound to the surface. The atoms before a grafted atom count the surface's hydrogens that its ligands have taken, and it may be bonded to more.", "molecules": ["HfCl₄, hafnium tetrachloride", "tBuOH, tert-butanol", "HCl, hydrogen chloride"], "structure_from": "r²SCAN+rVV10 in our DFT code relaxed it, after a search with a learned potential. In that functional the step's energy is -0.15 eV, where a negative one is downhill. That doesn't show that the step occurs, and the product may have lower forms.", "series": ["Core levels after a step on α-cristobalite SiO₂(101) with 4.9 single silanols per nm²: first MCl₄ binds at O–H and loses Cl as HCl; and in this step tBuOH replaces the grafted group's Cl with OtBu, releasing HCl, changing the central atom M", "Core levels after a step on α-cristobalite SiO₂(101) with 4.9 single silanols per nm²: first HfL₄ binds at O–H and loses L as HL; and in this step tBuOH replaces the grafted group's L with OtBu, releasing HL, changing the ligand L", "Core levels after a step on α-cristobalite SiO₂(101) with 4.9 single silanols per nm²: first HfCl₄ binds at O–H and loses Cl as HCl; and in this step HY replaces the grafted group's Cl with Y, releasing HCl, changing the molecule HY"], "slab": "The slab was cut from the bulk crystal, with two sheets of tetrahedra. Its lowest layers are held at the bulk's places, and their cut bonds are capped with H. Its top was annealed with the learned potential PET-MAD-S 1.6, and r²SCAN+rVV10 then chose among several forms. Here its cell has 65 O, 32 Si, 24 H, Hf, 2 Cl and 4 C in all, on 1.63 nm², which makes 0.61 of the added species per nm².", "definition": "A binding energy is the energy that takes one electron out of that atom's core shell, with the other electrons relaxed and the nuclei held, as in the main line of an X-ray photoelectron spectrum (XPS). It counts from the clean face's vacuum level, with the substrate's own lines held where they are on the clean face, as spectra are aligned in practice. A measured spectrum counts from the sample's Fermi level, and so lies several eV lower, so it's the distances between the lines here, the substrate's included, that compare with one. A shift is this line less the other, so that a positive one is a higher binding energy. Its initial-state part is the change in the depth of the shell's Kohn–Sham level without a hole, and its final-state part is the rest, which is negative where the hole is better screened. Satellites, multiplets and vibrations are left out.", "method": "Plane-wave PAW DFT in VASP 6.6.1, in r²SCAN, HSE06 and PBEsol, all on that one structure, with a cutoff of 450 eV, real-space projectors, Gaussian smearing of 0.05 eV, the Γ point, and the Coulomb kernel cut off across the vacuum. The PAW files are O, Si_GW, H, Hf_sv_GW, Cl_GW and C. Each energy is the difference of two self-consistent total energies, with and without the hole (ΔSCF). The hole is spherical and has no spin, and the rest of the core is frozen. The runs have no spin. The electron leaves the slab. Our own classical correction turns the thin slab, with a hole in every cell, into a thick solid with one hole. It treats the hole as a charge in a layered dielectric (after Komsa and Pasquarello, Phys. Rev. Lett. 110, 095505, 2013), whose permittivity is the slab's own answer to a field in r²SCAN. With a hole the bands' fillings are held, with few or no empty bands, so VASP's warnings of too few bands and of their order are expected. The energy is minimised until a step gains under 3 meV, or for at most 16 steps (twice, if those still gain over 30), in PBEsol from the ground state's orbitals, and then in each other functional from the last one's. That aims at the state which grows out of the ground state, though where the hole pulls an empty level down, electrons can drift into it. Charges are Bader's, from critic2, and count the hole's own. They're only a rough guide to a shift, since a hole makes its atom's basin swell, and the border between two atoms of one element moves easily. So a species' gain of Bader electrons overstates what the hole draws from the slab, most of all where its atom is bonded to the surface. A bond here is a distance within about 0.4 Å of the sum of two covalent radii.", "scale": "The calculation gives only differences, so each functional is made to match one measured line of each element, which no shift depends on: Hf 4f7/2 at 14.2 eV from the Fermi level in hafnium (as given by the X-Ray Data Booklet), with HSE06 made to match r²SCAN on HfCl4 gas instead; Cl 2p3/2 at 207.39 eV in HCl gas (as given by Beach, 1985); O 1s at 539.9 eV in H2O gas (as given by Ozaki et al., 2016); C 1s at 290.84 eV in CH4 gas (as given by Wang and Chong, 2025); Si 2p3/2 at 107.1 eV in SiH4 gas (our estimate from the 107.3 eV that Ozaki et al., 2016 give for Si 2p, which we take for the doublet's centre). ", "known_errors": "Our lab check was on OH, water and small molecules on oxides, half of them on TiO₂. r²SCAN missed 14 measured shifts between two lines of one element in one sample by 0.30 eV on average, or 11% of their mean size (HSE06 by 0.31 eV and PBEsol by 0.29 eV), and by 1.1 at most, and had the right sign in 14 of the 14 of 0.2 eV or more. It missed 4 distances between lines of unlike elements by 0.34 eV on average, or 0.16% (HSE06 by 0.26 eV and PBEsol by 0.53 eV), and by 0.5 at most. That met our own marks. It had no case like this one, with such a species on this sort of substrate, so these values' errors may be larger. A transition metal's own line in a compound is less sure: r²SCAN missed 6 measured shifts of Ti, Cr, Fe and Co between gases by 0.45 eV on average, or 18% (HSE06 by 0.30 eV). The scale of Hf is set in a metallic crystal, and carries over to other materials less well. On such scales r²SCAN's binding energies of gases were off from measurements by -0.1 to +0.1 eV for Sn, -1.2 to -0.3 eV for Ti, -1.1 to -0.3 eV for Cr, +0.3 to +0.4 eV for Fe and +0.2 to +0.9 eV for Co (at most 0.3%), and no other element was tested. A distance between such a line and another element's has that error too, and shifts between like compounds should be surer. On the molecules by which we chose the PAW files, r²SCAN's shifts differed on average from those of all-electron PySCF, whose whole core relaxes, by 0.04 eV for Hf (2%; 3 molecules; 0.25 eV in the final-state part alone), 0.09 eV for Cl (3%; 7 molecules; 0.03 eV in the final-state part alone), 0.03 eV for O (2%; 8 molecules; 0.05 eV in the final-state part alone), 0.05 eV for C (1%; 10 molecules; 0.03 eV in the final-state part alone) and 0.18 eV for Si (7%; 6 molecules; 0.11 eV in the final-state part alone). In tests on a few insulators and semiconductors, a line moved by 0.03 eV on average and 0.16 at most with the holes twice as far apart, at the same coverage (21 holes, in PBEsol); by 0.03 eV on average and 0.10 at most with a thicker slab (9 holes, in PBEsol); by 0.01 eV on average and 0.08 at most with a finer k-mesh (15 holes, in PBEsol); by 0.03 eV on average and 0.13 at most with a cutoff of 600 eV and exact projectors (9 holes, in r²SCAN). Between our thin slabs of one compound, the distance of the substrate's own lines from each other varies by up to about 0.4 eV (0.7 in SrTiO₃). No shift of a surface species from a free molecule was checked against measurements, and such a one also has the error of the face's vacuum level. The lines are for this coverage, and include the field of the species in the other cells. In three PBEsol tests outside metals, a quarter of the coverage moved a line by 0.14 to 0.37 eV, or 14 to 27% of the species' change to the vacuum level. A line also depends on its structure: bonds 0.02 Å shorter moved one molecule's Hf 4f by 0.22 eV.", "substrate": {"about": "Its own lines are of a hole on one atom near the clean slab's middle, which is only 4 Å under its outermost atoms, moved by their initial-state shifts to the mean of that element's atoms there.", "binding_energy_eV": {"Si 2p3/2": {"r²SCAN": 108.64, "HSE06": 108.69, "PBEsol": 108.4}, "O 1s": {"r²SCAN": 537.97, "HSE06": 537.95, "PBEsol": 537.94}}, "electronic_permittivity_in_the_slab's_middle_in_r²SCAN": 2.2, "change_of_the_vacuum_level_from_the_clean_face's_in_r²SCAN_eV": 0.08}, "lines": [{"line": "Hf 4f7/2", "atom": "Hf1", "which_is": "Hf in C4H9Cl2HfO, bonded to O and 2 Cl, and to 2 O of the surface", "atoms_like_it_with_itself": 1, "bond_lengths_ang": {"O": [1.93], "Cl": [2.35, 2.41], "surface O": [1.93, 2.37]}, "height_over_the_clean_face's_outermost_heavy_atom_ang": 1.3, "binding_energy_eV": {"r²SCAN": 22.75, "HSE06": 22.79, "PBEsol": 22.36}, "shifts": [{"from": "free HfCl4's Hf bonded to 4 Cl", "eV": {"r²SCAN": -1.52, "HSE06": -1.48, "PBEsol": -1.52}, "initial-state_part_in_r²SCAN_eV": -0.91, "final-state_part_in_r²SCAN_eV": -0.61}], "in_r²SCAN": {"bader_charge_without_and_with_the_hole_e": [2.51, 2.59], "species'_gain_of_bader_electrons_with_the_hole": 0.29, "correction_for_the_hole's_images_already_included_eV": 2.22}}, {"line": "Cl 2p3/2", "atom": "Cl2", "which_is": "Cl in C4H9Cl2HfO, bonded to Hf", "atoms_like_it_with_itself": 2, "bond_lengths_ang": {"Hf": [2.35]}, "height_over_the_clean_face's_outermost_heavy_atom_ang": 2.9, "binding_energy_eV": {"r²SCAN": 204.37, "HSE06": 204.41, "PBEsol": 204.39}, "shifts": [{"from": "free HfCl4's Cl bonded to Hf", "eV": {"r²SCAN": -1.76, "HSE06": -1.74, "PBEsol": -1.74}, "initial-state_part_in_r²SCAN_eV": -1.15, "final-state_part_in_r²SCAN_eV": -0.61}], "in_r²SCAN": {"bader_charge_without_and_with_the_hole_e": [-0.63, 0.1], "species'_gain_of_bader_electrons_with_the_hole": 0.14, "range_of_the_like_atoms'_initial-state_shifts_from_this_one_eV": [0.0, 0.35], "correction_for_the_hole's_images_already_included_eV": 2.29}}, {"line": "O 1s", "atom": "O3", "which_is": "O in C4H9Cl2HfO, bonded to C and Hf", "atoms_like_it_with_itself": 1, "bond_lengths_ang": {"C": [1.45], "Hf": [1.93]}, "hydrogen_bonds": ["accepted from O, 1.76 Å from the H"], "height_over_the_clean_face's_outermost_heavy_atom_ang": 1.3, "binding_energy_eV": {"r²SCAN": 536.91, "HSE06": 536.9, "PBEsol": 537.04}, "shifts": [{"from": "the substrate's own line", "eV": {"r²SCAN": -1.07, "HSE06": -1.05, "PBEsol": -0.91}, "initial-state_part_in_r²SCAN_eV": -0.21, "final-state_part_in_r²SCAN_eV": -0.86}, {"from": "free tBuOH's O bonded to H and C", "eV": {"r²SCAN": -1.37, "HSE06": -1.37, "PBEsol": -1.31}, "initial-state_part_in_r²SCAN_eV": 0.7, "final-state_part_in_r²SCAN_eV": -2.07}], "in_r²SCAN": {"bader_charge_without_and_with_the_hole_e": [-1.18, -0.7], "species'_gain_of_bader_electrons_with_the_hole": 0.16, "correction_for_the_hole's_images_already_included_eV": 2.23}}, {"line": "C 1s", "atom": "C4", "which_is": "C in C4H9Cl2HfO, bonded to O and 3 C", "atoms_like_it_with_itself": 1, "bond_lengths_ang": {"O": [1.45], "C": [1.52, 1.52, 1.52]}, "height_over_the_clean_face's_outermost_heavy_atom_ang": 2.2, "binding_energy_eV": {"r²SCAN": 292.05, "HSE06": 292.13, "PBEsol": 292.1}, "shifts": [{"from": "free tBuOH's C bonded to O and 3 C", "eV": {"r²SCAN": -0.16, "HSE06": -0.15, "PBEsol": -0.21}, "initial-state_part_in_r²SCAN_eV": 0.74, "final-state_part_in_r²SCAN_eV": -0.9}], "in_r²SCAN": {"bader_charge_without_and_with_the_hole_e": [0.48, -0.58], "species'_gain_of_bader_electrons_with_the_hole": 0.1, "correction_for_the_hole's_images_already_included_eV": 2.28}}, {"line": "C 1s", "atom": "C5", "which_is": "C in C4H9Cl2HfO, bonded to 3 H and C", "atoms_like_it_with_itself": 3, "bond_lengths_ang": {"H": [1.09, 1.09, 1.09], "C": [1.52]}, "height_over_the_clean_face's_outermost_heavy_atom_ang": 3.0, "binding_energy_eV": {"r²SCAN": 290.1, "HSE06": 290.11, "PBEsol": 290.1}, "shifts": [{"from": "free tBuOH's C bonded to 3 H and C", "eV": {"r²SCAN": -0.38, "HSE06": -0.39, "PBEsol": -0.41}, "initial-state_part_in_r²SCAN_eV": 0.34, "final-state_part_in_r²SCAN_eV": -0.72}], "in_r²SCAN": {"bader_charge_without_and_with_the_hole_e": [-0.01, -1.08], "species'_gain_of_bader_electrons_with_the_hole": 0.08, "range_of_the_like_atoms'_initial-state_shifts_from_this_one_eV": [-0.03, 0.31], "correction_for_the_hole's_images_already_included_eV": 2.34}}, {"line": "O 1s", "atom": "O6", "which_is": "surface O bonded to H and Si, and to Hf of the species", "atoms_like_it_with_itself": 1, "bond_lengths_ang": {"H": [0.97], "Si": [1.67], "species Hf": [2.37]}, "height_over_the_clean_face's_outermost_heavy_atom_ang": 0.0, "binding_energy_eV": {"r²SCAN": 539.34, "HSE06": 539.36, "PBEsol": 539.23}, "shifts": [{"from": "the substrate's own line", "eV": {"r²SCAN": 1.37, "HSE06": 1.41, "PBEsol": 1.29}, "initial-state_part_in_r²SCAN_eV": 1.28, "final-state_part_in_r²SCAN_eV": 0.09}], "in_r²SCAN": {"bader_charge_without_and_with_the_hole_e": [-1.47, -0.9], "correction_for_the_hole's_images_already_included_eV": 2.1}}, {"line": "O 1s", "atom": "O7", "which_is": "surface O bonded to Si, and to Hf of the species", "atoms_like_it_with_itself": 1, "bond_lengths_ang": {"Si": [1.61], "species Hf": [1.93]}, "height_over_the_clean_face's_outermost_heavy_atom_ang": -0.3, "binding_energy_eV": {"r²SCAN": 537.12, "HSE06": 537.1, "PBEsol": 537.13}, "shifts": [{"from": "the substrate's own line", "eV": {"r²SCAN": -0.86, "HSE06": -0.85, "PBEsol": -0.81}, "initial-state_part_in_r²SCAN_eV": -0.21, "final-state_part_in_r²SCAN_eV": -0.65}], "in_r²SCAN": {"bader_charge_without_and_with_the_hole_e": [-1.44, -0.82], "correction_for_the_hole's_images_already_included_eV": 2.1}}], "agreement_of_the_functionals": {"shifts_whose_sign_they_agree_on": 8, "shifts_whose_sign_they_disagree_on": 0, "their_mean_span": "0.07 eV, or 6% of the shifts' mean size"}, "clean_face's_top_atoms'_binding_energies_in_r²SCAN_eV": ["O bonded to H and Si, 0.3 Å deep: 538.52", "O bonded to 2 Si, 1.3 Å deep: 538.13", "O bonded to 2 Si, 1.9 Å deep: 538.04", "O bonded to 2 Si, 2.9 Å deep: 537.98"], "structure": {"about": "In Å, with z along the outward normal. The atoms with lines are numbered, and the rest of the species and the slab's nearest atoms follow.", "cell_ang": [[12.857, 0.0, 0.0], [-2.052, 12.692, 0.0], [0.0, 0.0, 22.0]], "atoms": ["Hf1 0.00 0.00 0.00", "Cl2 -1.70 0.00 1.63", "O3 0.37 1.90 0.07", "C4 1.15 2.75 0.96", "C5 0.16 3.57 1.77", "O6 2.02 -0.05 -1.24", "O7 -1.05 -0.35 -1.58", "Cl 1.16 -1.89 0.94", "C 1.98 1.84 1.86", "C 2.03 3.63 0.09", "H 2.57 2.43 2.56", "H 2.67 1.23 1.27", "H 1.33 1.19 2.45", "H 2.62 4.31 0.72", "H 2.72 3.03 -0.50", "H 1.43 4.23 -0.59", "H -0.44 4.20 1.12", "H -0.51 2.92 2.34", "H 0.70 4.22 2.47", "H 2.45 -0.91 -1.10", "Si -1.39 -0.96 -3.03", "Si 2.38 0.69 -2.69", "H -0.94 2.79 -0.69", "H 1.91 -3.47 -0.88", "O 1.07 1.55 -3.02", "O -0.09 4.90 -2.56", "O -0.90 0.13 -4.14", "O -0.58 -2.34 -3.20", "O 2.61 -0.47 -3.78", "O 3.67 1.66 -2.56", "O -2.95 -1.32 -3.27", "O -1.67 3.24 -1.17", "O 2.43 5.06 -3.28", "O 2.41 -3.26 -1.68", "O 4.13 6.09 -1.53", "Si 0.96 5.68 -3.50", "Si -0.13 1.55 -4.13", "Si -1.36 3.89 -2.61", "O 4.79 4.03 -3.10"]}, "run_times": ["the ground state of a slab in VASP, in PBEsol and then r²SCAN and then HSE06, with its answer to a field (128 atoms): 1,768 s on 16 vCPUs (AMD EPYC).", "a core hole of a slab in VASP, in PBEsol and then r²SCAN and then HSE06, 7 runs (128 atoms): 786 to 1,392 s each on 16 vCPUs (AMD EPYC)."]}